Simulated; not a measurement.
{"formula": "Cs5AgO2Se", "space_group": "P4/mmm", "property": "relaxed structure and formation energy", "method": {"name": "r²SCAN+rVV10", "program": "dft"}, "notes": ["A learned potential took the relaxation's first steps, and DFT finished it. No distortion of lower symmetry was looked for, except any that an order of spins or orbitals brings, so the crystal may be unstable against one.", "The hull is built from a list of measured and predicted phases of these elements, in the same method. Most of those were relaxed by a learned potential and then loosely by DFT, which in a few left the potential's cell as it was.", "In our tests the cohesive energies of 22 transition metals missed by 0.4 eV per atom on average, and a compound carries its elements' errors in proportion.", "A label such as Cs1 counts that element's sites, in the structure's order.", "The formation energy is relative to bcc Cs, fcc Ag, O₂ molecules and trigonal Se.", "Our list of phases has no other structure of this formula, so none was compared.", "r²SCAN+rVV10 puts Cu's and Ag's filled d levels too high, so such a compound's gap is typically 0.6 to 1.1 eV too narrow, and can close."], "structure": {"cell": {"a": 5.81, "c": 9.748}, "sites": [["Cs", "1a", 0, 0, 0], ["Cs", "4i", 0, 0.5, 0.2546], ["Ag", "1b", 0, 0, 0.5], ["O", "2g", 0, 0, 0.2944], ["Se", "1c", 0.5, 0.5, 0]], "relaxed_in": "r²SCAN+rVV10", "before_relaxation": {"source": "a calculated one from the Alexandria database", "space_group": "P4/mmm", "cell": {"a": 5.966, "c": 9.922}, "sites": [["Cs", "1a", 0, 0, 0], ["Cs", "4i", 0, 0.5, 0.2544], ["Ag", "1b", 0, 0, 0.5], ["O", "2g", 0, 0, 0.2938], ["Se", "1c", 0.5, 0.5, 0]]}}, "values": {"formation_energy_eV_per_atom": -1.154, "energy_above_hull_meV_per_atom": 19, "cohesive_energy_eV_per_atom": 2.87, "band_gap_eV": 1.35, "gap_is_direct": false, "least_direct_gap_eV": 1.39, "density_g_per_cm3": 4.46, "volume_Å3_per_atom": 36.56, "magnetic_order": "none", "dimensions_of_bonding": 3, "is_polar": false, "nearest_neighbours_Å": {"Ag–O": 2.0, "Cs–O": 2.87, "Cs–Se": 3.82}, "neighbours": {"Cs1": "2 O at 2.87 Å (180° apart), 8 Cs at 3.82 Å and 4 Se at 4.11 Å [CsO₂Se₄ octahedron, uneven bonds]", "Cs2": "2 O at 2.93 Å (165° apart), 2 Ag at 3.76 Å, 2 Cs at 3.82 Å and 2 Se at 3.82 Å", "Ag": "2 O at 2.00 Å (180° apart)", "O": "1 Ag at 2.00 Å and 5 Cs (1 at 2.87 and 4 at 2.93 Å) [OAgCs₅ octahedron, angles 82 to 98°]", "Se": "12 Cs (8 at 3.82 and 4 at 4.11 Å) [SeCs₁₂ cuboctahedron]"}, "lowest_mixture_of_other_formulas": [{"formula": "Cs6OSe2", "space_group": "P2_1/c", "share_of_atoms": 0.474, "formation_energy_eV_per_atom": -1.299, "structure_is_from": "Alexandria"}, {"formula": "Cs3AgO2", "space_group": "P2_1/c", "share_of_atoms": 0.456, "formation_energy_eV_per_atom": -1.097, "structure_is_by_analogy": true}, {"formula": "Cs2SeO3", "space_group": "Pnma", "share_of_atoms": 0.035, "formation_energy_eV_per_atom": -1.641, "structure_is_by_analogy": true}, {"formula": "Ag", "share_of_atoms": 0.035}], "energy_above_that_mixture_meV_per_atom": 19}, "notes_on_the_results": {"notes": ["The relaxed crystal is itself among the listed phases, one from Alexandria.", "No moments survive from a start with parallel spins.", "The band gap is indirect, from Z to X. The least direct gap lies at Γ."], "on_the_method": {"known_error": "On compounds with a large volume per atom in our tests, it missed measured formation enthalpies by 0.06 eV per atom and volumes by 1.7% on average. Its competing phases and elements may have used any of our builds. Put on one zero, their energies agreed within 0.13 meV per atom in nine of ten, but about one magnetic run in fifty ended in another state."}}, "run_times": {"relaxation_and_ground_state": ["The learned potential PET-MAD, first guess at the structure, which DFT may not use (9 atoms): 11 s on 4 vCPUs (AMD EPYC).", "r²SCAN+rVV10 single point (9 atoms, 36 k-points, spin-polarised): 12 s on 4 vCPUs (Intel Xeon).", "r²SCAN+rVV10 relaxation (9 atoms, 36 k-points, 5 steps): 14 s on 4 vCPUs (Intel Xeon).", "r²SCAN+rVV10 relaxation (9 atoms, 128 k-points, 2 steps): 4 s on 16 vCPUs (AMD EPYC).", "r²SCAN+rVV10 single point with band energies, 2 runs (9 atoms, 36 k-points): 9 s (bands at 24 k-points) and 14 s (bands at 42 k-points) on 4 vCPUs (Intel Xeon).", "Together these used 5.1 vCPU-minutes."]}}